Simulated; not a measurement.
{"formula": "Ca2Ir2B", "space_group": "Immm", "property": "plasma frequency and Fermi velocity", "method": {"name": "r²SCAN", "program": "The DFT code and BoltzTraP2 26.3.1", "known_error": "In our tests on 28 metals, its plasma frequencies missed the measured ones by 13% in the median and were mostly too high, most of all in the magnets Fe and FeSn, at 1.7 and 2.6 times the measured."}, "notes": ["BoltzTraP2 interpolated the bands from 967 irreducible k-points. The sums over the Fermi surface are at 300 K, without spin–orbit coupling. The plasma frequency is Drude's, unscreened. All electrons are taken to have one mean free path λ, which isn't calculated. Correlations that make electrons heavier are left out."], "values": {"plasma_frequency_eV": 3.58, "rms_fermi_velocity_1e5_m_per_s": 5.82, "resistivity_times_mean_free_path_1e-16_ohm_m2": 23.3, "lowest_plasma_frequency_eV": 2.35, "highest_plasma_frequency_eV": 5.2, "resistivity_times_mean_free_path_along_best_axis_1e-16_ohm_m2": 11.8, "resistivity_times_mean_free_path_along_worst_axis_1e-16_ohm_m2": 49.8}, "structure": {"cell": {"a": 3.24, "b": 6.015, "c": 9.177}, "sites": [["Ca", "4i", 0, 0, 0.296], ["Ir", "4g", 0, 0.2273, 0], ["B", "2b", 0, 0.5, 0.5]], "relaxed_in": "r²SCAN", "starting_structure": "a calculated one from the Alexandria database"}, "ground_state": {"method": "r²SCAN", "program": "dft", "energy_above_hull_meV_per_atom": 90, "magnetic_order": "none"}, "notes_on_the_results": {"notes": ["The plasma frequency is 5.20 eV along a, 2.41 along b and 2.35 along c, with a root mean square of 3.58. On their own k-mesh, these sums have 0.26 states per eV and atom at the Fermi level.", "The resistivity times λ is 11.8 × 10⁻¹⁶ Ω m² along a, 42.1 along b and 49.8 along c, with a harmonic mean of 23.3."]}, "run_times": {"this_property": ["r²SCAN single point with band energies, 4 runs (5 atoms, 576 k-points): from 17 s (bands at 144 k-points) to 41 s (bands at 320 k-points) on 4 vCPUs (Intel Xeon), summing to 1.8 min.", "r²SCAN single point with band energies (5 atoms, 576 k-points, bands at 967 k-points): 6 s on 16 vCPUs (AMD EPYC).", "BoltzTraP2, band interpolation and Boltzmann transport, 3 runs (5 atoms, 3 bands): from 5 s (144 irreducible k-points) to 9 s (967 irreducible k-points) on 4 vCPUs (AMD EPYC), summing to 19 s.", "Together these used 9.9 vCPU-minutes."]}}